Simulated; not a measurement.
{"formula": "RbHgF5", "space_group": "C2/m", "property": "elastic stiffness", "method": {"name": "r²SCAN, from the stresses under strains of about 2% with the atoms relaxed, at 0 K", "program": "dft", "known_error": "In our tests of r²SCAN on semiconductors and insulators without moments, the bulk modulus was typically 6% from the measured one (167 crystals), and the shear modulus 4%, mostly too high (57). The strained cells have tetrahedra with Blöchl's correction."}, "notes": ["The constants are the independent ones, in Voigt's notation, with x along a and y in the plane of a and b.", "The first three moduli are a polycrystal's, as Hill's means of Reuss's and Voigt's bounds, and they give the sound speeds and the Debye temperature. The hydrostatic bulk modulus is a single crystal's, in the limit of zero pressure. The minimum conductivity is Cahill's estimate of what vibrations alone would carry in the same solid fully disordered, at high temperature, and isn't the crystal's.", "An elastically stable crystal can still have unstable vibrations.", "The values leave out spin–orbit coupling.", "The remaining notes are on the crystal's structure and ground state.", "The ground state's two gaps alone don't show whether spin–orbit coupling has inverted the bands."], "caution": "Some of these results are doubtful; see the notes after them.", "values": {"bulk_modulus_GPa": 20.9, "shear_modulus_GPa": 8.8, "young_modulus_GPa": 23.1, "poisson_ratio": 0.32, "elastically_stable": true, "elastic_constants_GPa": {"C11": 27.8, "C12": 15.9, "C13": 13.2, "C22": 40.5, "C23": 15.0, "C33": 34.6, "C44": 7.9, "C55": 9.0, "C66": 8.1, "C15": -1.6, "C25": 0.3, "C35": -0.3, "C46": 0.5}, "density_g_per_cm3": 4.98, "hydrostatic_bulk_modulus_GPa": 20.5, "bulk_modulus_bounds_GPa": [20.5, 21.2], "shear_modulus_bounds_GPa": [8.7, 8.9], "universal_anisotropy_index": 0.18, "bulk_over_shear_modulus": 2.37, "young_moduli_along_x_y_z_GPa": [19.4, 29.3, 26.6], "linear_compressibilities_along_x_y_z_per_TPa": [23.1, 9.69, 15.9], "longitudinal_sound_speed_km_per_s": 2.56, "transverse_sound_speed_km_per_s": 1.33, "mean_sound_speed_km_per_s": 1.49, "debye_temperature_K": 169, "minimum_lattice_thermal_conductivity_W_per_m_K": 0.42}, "structure": {"cell": {"a": 10.853, "b": 8.692, "c": 7.658, "beta": 135.24}, "sites": [["Rb", "4i", 0.2035, 0, 0.4053], ["Hg", "4e", 0.25, 0.25, 0], ["F", "4i", 0.159, 0, 0.9986], ["F", "8j", 0.0057, 0.2895, 0.7033], ["F", "8j", 0.2119, 0.308, 0.2024]], "relaxed_in": "r²SCAN", "starting_structure": "a calculated one from the Alexandria database"}, "ground_state": {"method": "r²SCAN", "program": "dft", "energy_above_hull_meV_per_atom": 1, "magnetic_order": "none"}, "notes_on_the_results": {"notes": ["A strain moves atoms by up to 0.08 Å, so a constant may depend on the strain's size. In one such metal, a shear constant was two fifths lower at a third of the strain, and in another it hardly changed.", "The remaining notes are on the crystal's structure and ground state.", "In r²SCAN, a gap as narrow as this crystal's is often half the real one, or less."]}, "run_times": {"this_property": ["r²SCAN relaxation in a fixed cell for the elastic constants, 9 runs (14 atoms, 10×10×10 k-mesh): from 20 s (5 steps) to 1.9 min (6 steps) on 16 vCPUs, summing to 8.9 min.", "r²SCAN single point for the elastic constants (14 atoms, 10×10×10 k-mesh): 12 s on 16 vCPUs (AMD EPYC).", "Together these used 2.4 vCPU-hours."]}}